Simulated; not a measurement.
{"formula": "C7H6CuN4", "space_group": "Cmcm", "property": "relaxed structure and formation energy", "method": {"name": "r²SCAN+rVV10", "program": "dft", "known_error": "On molecular and organic crystals with hydrogen in our tests, none with a Hubbard U, it put 14 formation energies 0.1 eV per atom below their measured enthalpies, and made volumes 5% too small, on average. Its competing phases and elements may have used one too. Put on one zero, their energies agreed within 0.13 meV per atom in nine of ten, but about one magnetic run in fifty ended in another state."}, "notes": ["The hull is built from a list of measured and predicted phases of these elements, in the same method. Most of those were relaxed by a learned potential and then loosely by DFT, which in a few left the potential's cell as it was.", "In our tests the cohesive energies of 22 transition metals missed by 0.4 eV per atom on average, and a compound carries its elements' errors in proportion.", "The formation energy leaves out zero-point energy, which matters with so much hydrogen.", "An organic compound can lie far above the hull and still keep, since its bonds change only over high barriers.", "The groups are judged by their atoms' distances, and leave out bonds to metals.", "A label such as C1 counts that element's sites, in the structure's order.", "The formation energy is relative to fcc Cu, graphite, N₂ molecules and H₂ molecules.", "Our list of phases has no other structure of this formula, so none was compared.", "Without a U, the gap in r²SCAN+rVV10 of a compound with moments on an open d shell can be several times too narrow.", "r²SCAN+rVV10 can choose the wrong magnetic order, or give one to a crystal that really has none."], "values": {"formation_energy_eV_per_atom": 0.094, "energy_above_hull_meV_per_atom": 271, "cohesive_energy_eV_per_atom": 4.98, "band_gap_eV": 1.76, "gap_is_direct": true, "least_direct_gap_eV": 1.76, "density_g_per_cm3": 1.84, "volume_Å3_per_atom": 10.52, "magnetic_order": "antiferromagnetic", "kind_of_order_is_decided_in_this_method": true, "net_moment_μB_per_formula_unit": 0.0, "covalent_groups_of_non_metals_per_formula_unit": {"C7H6N4": 1}, "dimensions_of_bonding": 2, "is_polar": false, "nearest_neighbours_Å": {"C–H": 1.08, "C–N": 1.34, "C–C": 1.39, "Cu–N": 1.96}, "neighbours": {"Cu": "4 N at 1.96 Å [CuN₄ square]", "C1": "2 H at 1.10 Å (107° apart) and 2 C at 1.50 Å (C–C–C 114°)", "C2": "3 C (2 at 1.39 and 1 at 1.50 Å)", "C3": "1 H at 1.08 Å, 1 N at 1.34 Å and 1 C at 1.39 Å (N–C–C 110°)", "N": "1 C at 1.34 Å, 1 N at 1.35 Å (C–N–N 108°) and 1 Cu at 1.96 Å", "H1 and H2": "1 C at 1.08 to 1.10 Å"}, "shortest_distances_of_other_pairs_Å": {"Cu–Cu": 3.64}, "lowest_mixture_of_other_formulas": [{"formula": "C3H6N6", "space_group": "P2_1/c", "share_of_atoms": 0.417, "formation_energy_eV_per_atom": -0.23}, {"formula": "C", "share_of_atoms": 0.306}, {"formula": "NH3", "space_group": "P2_13", "share_of_atoms": 0.222, "formation_energy_eV_per_atom": -0.365, "structure_is_from": "the Materials Project"}, {"formula": "Cu", "share_of_atoms": 0.056}], "energy_above_that_mixture_meV_per_atom": 271}, "measured": ["Measured at 298 K: a = 8.894 Å, b = 12.185 Å and c = 7.284 Å (Timokhin et al., Crystal Growth & Design, 2015; COD 4513061). The relaxed volume is 4.1% smaller. In the measured cell, the relaxed fractional coordinates put every atom but H within 0.23 Å of its measured place, and every H within 0.40 Å. A measured place of H is often rough, above all where it was found with X-rays, which hardly see H and put it too near the atom that it is bonded to. One C atom's 2 nearest C in the measured crystal lie at a mean of 1.45 Å, and in the relaxed one the same atoms lie at a mean of 1.50 Å. Either the calculation or the measurement may be at fault, since published coordinates are often much less sure than the cell.", "Measured: volume 10.96 Å³/atom (298 K, diffraction)."], "structure": {"cell": {"a": 8.863, "b": 11.738, "c": 7.28}, "sites": [["Cu", "4a", 0, 0, 0], ["C", "4c", 0, 0.2652, 0.25], ["C", "8g", 0.1417, 0.3348, 0.25], ["C", "16h", 0.2219, 0.376, 0.0996], ["N", "16h", 0.1576, 0.0645, 0.6576], ["H", "8f", 0, 0.2095, 0.1289], ["H", "16h", 0.1994, 0.3665, 0.5454]], "relaxed_in": "r²SCAN+rVV10", "before_relaxation": {"source": "a measured one from the Crystallography Open Database", "space_group": "Cmcm", "cell": {"a": 8.894, "b": 12.185, "c": 7.284}, "sites": [["Cu", "4a", 0, 0, 0], ["C", "4c", 0, 0.2841, 0.25], ["C", "8g", 0.1393, 0.346, 0.25], ["C", "16h", 0.2161, 0.38, 0.0989], ["N", "16h", 0.1596, 0.0648, 0.6566], ["H", "8f", 0, 0.2395, 0.108], ["H", "16h", 0.1879, 0.3675, 0.5251]]}}, "notes_on_the_results": {"notes": ["DFT reaches this structure both by itself and after a learned potential has taken the relaxation's first steps. No distortion of lower symmetry was looked for, except any that an order of spins or orbitals brings, so the crystal may be unstable against one.", "The strongest bonds, judged by their lengths, form layers, and the shortest contact between those is Cu–H at 2.63 Å. Between atoms other than H it is C–C at 3.33 Å.", "The band gap is direct, at a point near k = (0.46, 0.06, 0.5). The conduction bands are as low at the zone-boundary point k = (0, 0, 0.5), to within 0.01 eV. Here k is in the reciprocal axes of the conventional cell."]}, "run_times": {"relaxation_and_ground_state": ["The learned potential PET-MAD, first guess at the structure, which DFT may not use (36 atoms): 13 s on 4 vCPUs (Intel Xeon).", "r²SCAN+rVV10 single point, 15 runs (spin-polarised): from 6 s (36 atoms, 3×3×3 k-mesh, light settings) to 17 s (72 atoms, 16 k-points, light settings) on 16 vCPUs (AMD EPYC), summing to 2.7 min.", "r²SCAN+rVV10 single point (36 atoms, 3×3×3 k-mesh, light settings): 10 s on 4 vCPUs (AMD EPYC).", "r²SCAN+rVV10 relaxation, 7 runs (36 atoms): from 17 s (5×5×5 k-mesh, spin-polarised, 2 steps) to 30 s (36 k-points, spin-polarised, 11 steps) on 16 vCPUs (AMD EPYC), summing to 2.7 min.", "r²SCAN+rVV10 single point with band energies, 2 runs (36 atoms, 5×5×5 k-mesh, spin-polarised): 29 s (bands at 41 k-points) and 40 s (bands at 75 k-points) on 16 vCPUs (AMD EPYC).", "Together these used 1.8 vCPU-hours."]}}